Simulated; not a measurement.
{"formula": "Bi3SbSe3", "space_group": "P2_1/m", "property": "large polarons", "method": {"name": "r²SCAN+rVV10, by Fröhlich's model and Feynman's solution of it, from the band masses, the Born charges and the vibrations at Γ, with the response to a field in r²SCAN", "program": "dft", "known_error": "In our tests on six simple semiconductors and halides, the electrons' coupling lay within 20% of the value that follows from measurements in five (listed by Devreese, arXiv:cond-mat/0004497) and was half of it in CuCl (whose measured phonon we took from memory), and holes, edges of d or f bands and compounds of Pb, Bi or Po weren't tested."}, "notes": ["The values leave out spin–orbit coupling.", "The remaining notes are on the crystal's structure and ground state.", "Without spin–orbit coupling, the gap in r²SCAN+rVV10 of a compound of Pb, Bi or Po can be far wider than the real one, as it is in PbTe and Bi₂Te₃.", "With spin–orbit coupling a gap in r²SCAN+rVV10 is usually too narrow, so it needn't be nearer the real one than the gap without."], "caution": "Some of these results are doubtful; see the notes after them.", "structure": {"cell": {"a": 8.706, "b": 4.248, "c": 12.115, "beta": 91.63}, "sites": [["Bi", "2e", 0.0985, 0.25, 0.1468], ["Bi", "2e", 0.617, 0.25, 0.1476], ["Bi", "2e", 0.641, 0.25, 0.6222], ["Sb", "2e", 0.6247, 0.25, 0.881], ["Se", "2e", 0.1191, 0.25, 0.876], ["Se", "2e", 0.1266, 0.25, 0.3716], ["Se", "2e", 0.6016, 0.25, 0.3794]], "relaxed_in": "r²SCAN+rVV10", "starting_structure": "a calculated one from the Alexandria database"}, "values": {"electron_frohlich_coupling": null, "electron_polaron_binding_meV": null, "electron_polaron_mass_m_e": null, "hole_frohlich_coupling": null, "hole_polaron_binding_meV": null, "hole_polaron_mass_m_e": null, "mean_longitudinal_polar_phonon_meV": null}, "ground_state": {"method": "r²SCAN+rVV10", "program": "dft", "energy_above_hull_meV_per_atom": 80, "magnetic_order": "none"}, "notes_on_the_results": {"notes": ["A vibration at Γ is imaginary, at 24i cm⁻¹, so the crystal would distort. That vibration's kinetic energy is 41% Sb, 31% Bi and 28% Se. The model can't be solved with that vibration. ε∞, which doesn't depend on the vibrations, is 38.96."]}, "run_times": {"this_property": ["r²SCAN+rVV10 finite-difference Γ-point phonons with their ground state (14 atoms, 84 k-points): 14 s on one H100 GPU.", "r²SCAN+rVV10 finite-difference Γ-point phonons with their ground state (14 atoms, 336 k-points): 20 min on 16 vCPUs (Intel Xeon 6975P-C).", "r²SCAN DFPT permittivity and Born charges with their ground state (14 atoms, 84 k-points, 450-point k-mesh for the density and further k-points of its own for the field's response): 4.3 min on 32 vCPUs (AMD EPYC).", "r²SCAN+rVV10 single point with band energies, 6 runs (14 atoms, 48 k-points): from 8 s (bands at 8 k-points) to 48 s (bands at 393 k-points) on 16 vCPUs (AMD EPYC), summing to 2.0 min.", "r²SCAN+rVV10 single point with band energies, 2 runs (14 atoms, 48 k-points, bands at 1 k-point): 18 to 20 s each on 4 vCPUs (AMD EPYC).", "Together these used 8.1 vCPU-hours and 14 s of an H100."]}}